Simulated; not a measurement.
{"formula": "C16H19BrO3S", "space_group": "P-1", "property": "band gap", "method": {"name": "HSE06, without phonons or spin–orbit coupling, but for the values that name the coupling", "program": "dft", "known_error": "In our tests on crystals of molecules or rare-gas atoms, HSE06's gap was 2 to 4.6 eV narrower than our G₀W₀'s and 3.8 narrower than one measured band gap, though 0.3 above one edge of absorption."}, "notes": ["Coordinates of k are in the reciprocal axes of the conventional cell."], "structure": {"cell": {"a": 6.569, "b": 8.335, "c": 13.875, "alpha": 101.57, "beta": 99.31, "gamma": 91.2}, "sites": [["C", "2i", 0.0311, 0.2128, 0.4172], ["C", "2i", 0.0537, 0.3607, 0.8019], ["C", "2i", 0.0701, 0.2542, 0.1089], ["C", "2i", 0.0847, 0.0339, 0.3868], ["C", "2i", 0.0915, 0.7555, 0.0895], ["C", "2i", 0.0981, 0.3255, 0.9567], ["C", "2i", 0.1167, 0.7308, 0.1906], ["C", "2i", 0.1211, 0.4276, 0.7211], ["C", "2i", 0.1201, 0.8268, 0.9358], ["C", "2i", 0.1875, 0.3329, 0.0552], ["C", "2i", 0.2061, 0.8349, 0.0347], ["C", "2i", 0.2222, 0.3218, 0.4702], ["C", "2i", 0.2557, 0.0225, 0.3237], ["C", "2i", 0.3944, 0.4162, 0.0987], ["C", "2i", 0.3931, 0.307, 0.407], ["C", "2i", 0.4488, 0.1287, 0.3778], ["H", "2i", 0.0013, 0.4051, 0.6553], ["H", "2i", 0.0377, 0.7442, 0.6498], ["H", "2i", 0.0526, 0.042, 0.6538], ["H", "2i", 0.0869, 0.7792, 0.5349], ["H", "2i", 0.1284, 0.2577, 0.1869], ["H", "2i", 0.1405, 0.9861, 0.4537], ["H", "2i", 0.1578, 0.5594, 0.7465], ["H", "2i", 0.1812, 0.4497, 0.4889], ["H", "2i", 0.1999, 0.0584, 0.2526], ["H", "2i", 0.2625, 0.371, 0.7031], ["H", "2i", 0.2818, 0.2856, 0.5406], ["H", "2i", 0.3539, 0.8987, 0.0673], ["H", "2i", 0.3438, 0.356, 0.3397], ["H", "2i", 0.4037, 0.5411, 0.0864], ["H", "2i", 0.4298, 0.421, 0.1788], ["H", "2i", 0.4326, 0.8817, 0.6695], ["H", "2i", 0.4689, 0.6194, 0.552], ["H", "2i", 0.5151, 0.351, 0.0639], ["H", "2i", 0.4879, 0.9144, 0.5544], ["O", "2i", 0.1846, 0.3953, 0.8907], ["O", "2i", 0.3298, 0.7299, 0.3667], ["O", "2i", 0.5034, 0.8184, 0.2379], ["S", "2i", 0.3216, 0.8139, 0.2845], ["Br", "2i", 0.2666, 0.9339, 0.8565]], "relaxed_in": "r²SCAN+rVV10", "starting_structure": "a measured one from the Crystallography Open Database"}, "values": {"band_gap_eV": 4.2, "gap_type": "direct", "valence_top_at": "zone-boundary point k = (0, 0, 0.5)", "conduction_bottom_at": "zone-boundary point k = (0, 0, 0.5)", "least_direct_gap_eV": 4.2, "band_gap_with_spin_orbit_eV": 4.2}, "ground_state": {"method": "r²SCAN+rVV10", "program": "dft", "energy_above_hull_meV_per_atom": 164, "band_gap_eV": 3.47, "magnetic_order": "none"}, "notes_on_the_results": {"notes": ["Spin–orbit coupling doesn't change the gap in r²SCAN on this structure, and so is taken not to change HSE06's."]}, "run_times": {"this_property": ["HSE06 single point with band energies (80 atoms, 12 k-points, bands at 6 k-points): 20 s on 32 vCPUs (AMD EPYC).", "r²SCAN single point, 2 runs (80 atoms): 10 s (18 k-points) and 31 s (60 k-points) on 16 vCPUs.", "r²SCAN single point with band energies, 2 runs (80 atoms, 18 k-points): 17 s (bands at 24 k-points) and 47 s (bands at 94 k-points) on 16 vCPUs (AMD EPYC).", "r²SCAN+SOC single point with band energies (80 atoms, 18 k-points, with a search for the band edges over many further k-points): 47 s on 16 vCPUs (AMD EPYC).", "Together these used 51 vCPU-minutes.", "Of these, the runs added for a study of the band edges with spin–orbit coupling (methods run: r²SCAN, r²SCAN+SOC) used 41 vCPU-minutes.", "A calculation may also rest on runs that weren't added for it."]}}